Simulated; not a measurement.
{"formula": "CaMg2RuH8", "space_group": "P-3m1", "property": "Mössbauer parameters", "of": {"nucleus": "99Ru"}, "method": {"name": "r²SCAN", "program": "dft", "known_error": "In our tests its isomer shifts missed 11 measured ones by 0.06 mm/s on average, of a range of 1.9."}, "notes": ["The parameters are for atoms at rest. Velocities are for the γ ray of 89.4 keV. The coupling is eQVzz, for the excited level's tabulated quadrupole moment Q of +231 mb (Stone, IAEA, INDC(NDS)-0833, 2021).", "The isomer shift is against Ru metal, from the density at the nucleus by a straight line that is fitted to the measured shifts of 11 sites. Four of those are complex ions, which we calculated in salts of our own choice. We haven't compared this nucleus's calculated couplings with measured ones.", "The remaining notes are on the crystal's structure and ground state.", "The gap in r²SCAN is typically 20 to 30% too narrow, by our tests."], "structure": {"cell": {"a": 4.582, "c": 6.276}, "sites": [["Ca", "1a", 0, 0, 0], ["Mg", "2d", "1/3", "2/3", 0.3644], ["Ru", "1b", 0, 0, 0.5], ["H", "2d", "1/3", "2/3", 0.0643], ["H", "6i", 0.1683, 0.8317, 0.6613]], "relaxed_in": "r²SCAN", "starting_structure": "a calculated one, made by putting other elements into a structure from the Materials Project or the Crystallography Open Database and relaxing it with the learned potential PET-OMat"}, "values": {"sites": {"Ru": {"isomer_shift_mm_per_s": -0.08, "quadrupole_coupling_mm_per_s": 0.07, "Vzz_1e21_V_per_m2": 0.93, "asymmetry": 0, "Vzz_axis": "along c"}}}, "ground_state": {"method": "r²SCAN", "program": "dft", "energy_above_hull_meV_per_atom": 20, "magnetic_order": "none"}, "notes_on_the_results": {"notes": ["By Löwdin's projections, Ru's d orbitals hold 7.81 electrons, and dxy + dx²−y² − (dxz + dyz)/2 − dz² is +0.10, with z along the axis of Vzz. These counts move charge from anions to cations, so they compare only between sites with like neighbours, and to about 0.03 electron. A positive imbalance makes Vzz more positive, but uneven p orbitals, which aren't counted, often outweigh it."]}, "run_times": {"this_property": ["r²SCAN single point with electric field gradients (12 atoms, 384 k-points): 9 s on 4 vCPUs (Intel Xeon).", "r²SCAN single point (12 atoms, 384 k-points): 10 s on 4 vCPUs (Intel Xeon).", "Together these used 76 vCPU-seconds."]}}